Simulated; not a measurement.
{"formula": "KPBr4", "space_group": "P2_1/c", "property": "electric field gradients and quadrupole couplings", "method": {"name": "r²SCAN+rVV10", "program": "dft", "known_error": "In our tests on 74 crystals, 83 quadrupole couplings of various elements lay typically 10% from the measured ones, and within 25% four times in five, though small ones can be far off."}, "notes": ["The gradients are for atoms at rest. Vzz is the tensor's principal value of largest size. A coupling is the size of eQVzz/h, for the isotope's tabulated quadrupole moment Q (Stone, IAEA, INDC(NDS)-0833, 2021). A site's number counts its element's sites in the structure's order.", "The remaining notes are on the crystal's structure and ground state.", "The gap of a halide in r²SCAN+rVV10 is typically 25 to 35% too narrow, by our tests."], "caution": "Some of these results are doubtful; see the notes after them.", "values": {"sites": {"K": {"Vzz_1e21_V_per_m2": -1.3, "asymmetry": 0.39, "isotope": "39K", "quadrupole_coupling_size_MHz": 1.89, "highest_NQR_line_MHz": 0.968}, "P": {"Vzz_1e21_V_per_m2": -5.04, "asymmetry": 0.05}, "Br1": {"Vzz_1e21_V_per_m2": 42.0, "asymmetry": 0.12, "Vzz_axis": "towards a neighbouring P", "isotope": "79Br", "quadrupole_coupling_size_MHz": 314, "highest_NQR_line_MHz": 157}, "Br2": {"Vzz_1e21_V_per_m2": -15.6, "asymmetry": 0.85, "Vzz_axis": "at 87° to its shortest bond (to P)", "isotope": "79Br", "quadrupole_coupling_size_MHz": 116, "highest_NQR_line_MHz": 64.7}, "Br3": {"Vzz_1e21_V_per_m2": 61.9, "asymmetry": 0.1, "Vzz_axis": "towards a neighbouring P", "isotope": "79Br", "quadrupole_coupling_size_MHz": 462, "highest_NQR_line_MHz": 231}, "Br4": {"Vzz_1e21_V_per_m2": 47.2, "asymmetry": 0.12, "Vzz_axis": "towards a neighbouring P", "isotope": "79Br", "quadrupole_coupling_size_MHz": 352, "highest_NQR_line_MHz": 177}}}, "structure": {"cell": {"a": 7.296, "b": 10.485, "c": 11.856, "beta": 119.38}, "sites": [["K", "4e", 0.208, 0.0588, 0.2469], ["P", "4e", 0.4122, 0.6922, 0.4386], ["Br", "4e", 0.1004, 0.6833, 0.8927], ["Br", "4e", 0.2356, 0.0396, 0.9834], ["Br", "4e", 0.2885, 0.6384, 0.2289], ["Br", "4e", 0.3831, 0.1321, 0.5608]], "relaxed_in": "r²SCAN+rVV10", "starting_structure": "a calculated one from the Alexandria database"}, "ground_state": {"method": "r²SCAN+rVV10", "program": "dft", "energy_above_hull_meV_per_atom": 72, "magnetic_order": "none"}, "notes_on_the_results": {"notes": ["By Löwdin's projections, Br1's p orbital along the axis of Vzz holds 1.49 electrons, and the two across it 1.93 each on average; Br3's p orbital along the axis of Vzz holds 1.32 electrons, and the two across it 1.93 each on average; Br4's p orbital along the axis of Vzz holds 1.44 electrons, and the two across it 1.93 each on average. These counts move charge from anions to cations, so they compare only between sites with like neighbours, and to about 0.03 electron. In our tests such counts followed large changes of a gradient, but not always those of about 10%.", "Where the asymmetry is near 1, Vzz's sign and axis say little.", "The remaining notes are on the crystal's structure and ground state.", "The crystal's relaxation moved far from the starting structure."]}, "run_times": {"this_property": ["r²SCAN+rVV10 single point with electric field gradients (24 atoms, 48 k-points): 20 s on 16 vCPUs (Intel Xeon).", "r²SCAN+rVV10 single point (24 atoms, 48 k-points): 19 s on 16 vCPUs (Intel Xeon).", "Together these used 10 vCPU-minutes."]}}